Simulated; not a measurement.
{"formula": "Na2TcF6", "space_group": "P-3m1", "property": "infrared spectrum", "method": {"name": "r²SCAN, from the harmonic vibrations at Γ and the Born charges, with those charges from Berry phases, and with the electronic permittivity in HSE06", "program": "dft", "known_error": "In our tests of r²SCAN on 200 measured infrared and Raman lines of 41 crystals, half of the frequencies were within 1.6% and nine in ten within 7%, soft ones worst, but no intensity was compared with a measurement; none of those tests was on a magnet."}, "notes": ["In our tests HSE06's electronic permittivity was 5% below the measured one in MnO, and 7 to 25% below PBEsol+U's in four oxides.", "By symmetry, the optical modes are 3A1g + 4Eg, seen in Raman spectra alone; 3A2u + 4Eu, seen in infrared spectra alone; and A1u + A2g, seen in neither.", "Only a few kinds of bond are examined in naming a mode's motion, so it may also stretch others.", "The magnetic order has less symmetry than the atoms, and the modes are averaged over its domains, so any splitting that it causes is left out.", "The lines are at their harmonic, transverse frequencies, and a negative one is imaginary. Stability away from Γ wasn't calculated. Intensities are areas, averaged over directions and for a mole of the formula as it's written. A relative one has the largest as 100, and is null where symmetry forbids the line. Brackets give the direction of the field that is absorbed. Only the main shares of the kinetic energy are given.", "The remaining notes are on the crystal's structure and ground state.", "r²SCAN can choose the wrong magnetic order, or give one to a crystal that really has none."], "caution": "Some of these results are doubtful; see the notes after them.", "structure": {"cell": {"a": 5.543, "c": 4.332}, "sites": [["Na", "2d", "1/3", "2/3", 0.3456], ["Tc", "1a", 0, 0, 0], ["F", "6i", 0.1695, 0.8305, 0.7575]], "relaxed_in": "r²SCAN", "starting_structure": "a calculated one from the Materials Project"}, "values": {"infrared_active_lines": 7, "strongest_line_cm-1": null, "as_calculated_for_the_unstable_structure": {"strongest_line_cm-1": 567, "its_intensity_km_per_mol": 997, "total_intensity_km_per_mol": 2083, "highest_polar_longitudinal_frequency_cm-1": 657, "lines": [{"frequency_cm-1": -121, "symmetry": "A2g", "relative_intensity": null, "raman_active": false, "kinetic_energy": "F 100%", "motion": "turns TcF₆ groups"}, {"frequency_cm-1": 47, "symmetry": "Eu (⊥ c)", "relative_intensity": 40, "raman_active": false, "kinetic_energy": "Na 77%, F 21%"}, {"frequency_cm-1": 80, "symmetry": "Eg", "relative_intensity": null, "raman_active": true, "kinetic_energy": "F 79%, Na 21%", "motion": "turns TcF₆ groups"}, {"frequency_cm-1": 101, "symmetry": "Eg", "relative_intensity": null, "raman_active": true, "kinetic_energy": "Na 67%, F 33%"}, {"frequency_cm-1": 114, "symmetry": "A2u (∥ c)", "relative_intensity": 18, "raman_active": false, "kinetic_energy": "Na 80%, F 16%"}, {"frequency_cm-1": 114, "symmetry": "A1g", "relative_intensity": null, "raman_active": true, "kinetic_energy": "Na 99%"}, {"frequency_cm-1": 195, "symmetry": "A1u", "relative_intensity": null, "raman_active": false, "kinetic_energy": "F 100%", "motion": "bends TcF₆ groups"}, {"frequency_cm-1": 230, "symmetry": "Eu (⊥ c)", "relative_intensity": 0, "raman_active": false, "kinetic_energy": "F 97%", "motion": "bends TcF₆ groups"}, {"frequency_cm-1": 238, "symmetry": "Eg", "relative_intensity": null, "raman_active": true, "kinetic_energy": "F 87%", "motion": "bends TcF₆ groups"}, {"frequency_cm-1": 240, "symmetry": "A2u (∥ c)", "relative_intensity": 5, "raman_active": false, "kinetic_energy": "F 64%, Tc 35%", "motion": "bends TcF₆ groups"}, {"frequency_cm-1": 265, "symmetry": "Eu (⊥ c)", "relative_intensity": 2, "raman_active": false, "kinetic_energy": "F 70%, Tc 26%", "motion": "bends TcF₆ groups"}, {"frequency_cm-1": 279, "symmetry": "A1g", "relative_intensity": null, "raman_active": true, "kinetic_energy": "F 99%", "motion": "bends TcF₆ groups"}, {"frequency_cm-1": 527, "symmetry": "Eg", "relative_intensity": null, "raman_active": true, "kinetic_energy": "F 100%", "motion": "stretches Tc–F antisymmetrically"}, {"frequency_cm-1": 567, "symmetry": "Eu (⊥ c)", "relative_intensity": 100, "raman_active": false, "kinetic_energy": "F 68%, Tc 32%", "motion": "stretches Tc–F antisymmetrically"}, {"frequency_cm-1": 572, "symmetry": "A2u (∥ c)", "relative_intensity": 44, "raman_active": false, "kinetic_energy": "F 76%, Tc 24%", "motion": "stretches Tc–F antisymmetrically"}, {"frequency_cm-1": 626, "symmetry": "A1g", "relative_intensity": null, "raman_active": true, "kinetic_energy": "F 100%", "motion": "stretches Tc–F symmetrically"}]}}, "ground_state": {"method": "r²SCAN", "program": "dft", "energy_above_hull_meV_per_atom": 85, "magnetic_order": "antiferromagnetic"}, "notes_on_the_results": {"notes": ["No line or strength counts as a value, since the structure is unstable.", "The Born charges, as means over directions and each element's atoms, are 1.22 for Na, 3.72 for Tc and −1.03 for F. A line's dipole needn't follow from the mean Born charges, since their principal values run from −1.85 to −0.59 for F.", "An imaginary frequency means that in r²SCAN the crystal would distort along that vibration. Moving the atoms along the vibration at 121i cm⁻¹ would lower the space group to P-3.", "The polar mode at 47 cm⁻¹ is so soft that a small error in the forces would move it far.", "The remaining notes are on the crystal's structure and ground state.", "The crystal lies 85 meV per atom above another structure of this formula, one from OQMD in space group P4_2/mnm.", "Without a U, the gap in r²SCAN of a compound with moments on an open d shell can be several times too narrow."]}, "run_times": {"this_property": ["r²SCAN finite-difference Γ-point phonons with their ground state (18 atoms, 75 k-points, spin-polarised): 4.2 min on 16 vCPUs (Intel Xeon).", "r²SCAN single point with Berry-phase polarisation, 17 runs (18 atoms, 6×6×6 k-mesh, spin-polarised): 6 to 88 s each on 16 vCPUs, summing to 13 min.", "HSE06 single point (18 atoms, 24 k-points, spin-polarised): 17 s on 16 vCPUs (Intel Xeon).", "HSE06 DFPT permittivity and Born charges with their ground state (18 atoms, 24 k-points, further k-points of its own for the field's response, spin-polarised): 4.2 min on 32 vCPUs (Intel Xeon).", "Together these used 7.0 vCPU-hours."]}}